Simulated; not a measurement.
{"material": "ZrO2 with Y on 6.25% of the cation sites, compensating vacancies on 1.56% of the O sites and uncompensated vacancies on 1.56% of the O sites, stress-free", "series": ["ZrO2 with 2 Y on cation sites, 1 anion vacancy and n uncompensated anion vacancies, in a cell of 32 formula units, stress-free: the number n changes", "Fluorite oxides with 2 Y on cation sites, 1 anion vacancy and 1 uncompensated anion vacancy, in a cell of 32 formula units, stress-free: the host changes", "ZrO2 with 2 X on cation sites, 1 anion vacancy and 1 uncompensated anion vacancy, in a cell of 32 formula units, stress-free: the element X changes"], "method": "Plane-wave PAW DFT in our DFT code, with static nuclei, in a neutral periodic cell of 32 formula units, Zr30Y2O62. Structures were searched with the learned potential PET-MAD, which also proposed the steps, and relaxed on r²SCAN+rVV10's forces at the k-point (¼, ¼, ¼). Values in r²SCAN, PBEsol and LDA are each relaxed again in that functional, on its own lattice, and HSE06's are single points on the r²SCAN+rVV10 structures. Energies, gaps and charges are taken on four k-points that include Γ, after a search for lower electronic states, which also tries spin in the main method, and in the others if the gap is narrow. A gap is between the last filled and the first empty level there, a defect's included. The smooth cutoff is centred at 570 eV, or 510 eV in HSE06. The cell's edges are free and its angles held, but for the monoclinic phase's own. The polar phase's long axis is a, its polar and spacer layers alternate along b, and its polar axis is c. Space groups are those of the pure oxides. Each phase was tested for a plateau by relaxing its atoms further, towards 0.001 eV/Å, and then its cell if they moved, and any fall of over 0.5 meV per formula unit was kept. The cations are in one fixed quasi-random arrangement. Coordinations are Hoppe's effective ones, with their weighted bond lengths. PET-MAD tried each compensating vacancy or guest anion on each site in turn, separately in each stress-free phase. Uncompensated vacancies were put in one at a time, and r²SCAN+rVV10 tried each on every distinct site of each stress-free phase. The search for the tetragonal phase leans against forms in which Hf and Zr lose their eighth bond, and of two searches for a sevenfold phase, one that keeps it whole is preferred to one that half collapses. Two cells' levels are lined up by the mean electrostatic potential at their O atoms. There is no vibrational, surface or interface energy.", "known_errors": ["The checks against measurements give mean differences, for r²SCAN+rVV10 unless another method is named. Our marks were set beforehand. A value's is in brackets, and changes between compositions or stresses have to be within 50% of their size, with 80% going the right way.", "The polar phase's lattice constants, against measured ones of HfO2 with Ce, Y or Zr and of ZrO2: 0.6% off on 16 values (mark 1%). This met our marks.", "The HSE06 gap, against a film of Hf0.5Zr0.5O2: 6% too high on 1 value (mark 10%). This met our marks.", "The tetragonal phase's energy over the monoclinic's at 0 K, against the heats of that change in hot HfO2 and ZrO2: 28% too high on 2 values (mark 30%); the change is 98% off. This missed our marks.", "Whether the dopants with which one lab found a high remanent polarisation (Y, La, Sr, Ba, Nd, Sm and Er) favour polar over monoclinic HfO2, at 6.25%, more than those with a low one (Al, Ga, In, Mg, Co and Ni): 42 of 42 pairs go the right way. This met our marks. The order within either group wasn't tested.", "Which way HfO2's phases move with more Y, Sr, Ba, Mg or Ce, against experiment: 5 of 6 go the right way. This met our marks. The wrong one is Mg's.", "Other dopants weren't checked, nor the effects of vacancies or strain.", "VASP's r²SCAN+rVV10 differs by 6% on 23 energies (of 36 meV per formula unit on average).", "In undoped crystals, on 33 energies (of 47 meV per formula unit on average), the differences from the RPA are 6% for r²SCAN+rVV10, 33% for r²SCAN, 13% for PBEsol, 35% for LDA and 50% for HSE06.", "A doped cell's stress-free phases are searched twice, the second time harder. So a lower form may remain.", "Another quasi-random arrangement of the dopants changed 84 energies between phases by 24% on average, and 28 meV per formula unit at most."], "energy_over_the_polar_phase_meV_per_formula_unit": {"monoclinic (P2₁/c)": {"r²SCAN+rVV10": -19.7, "r²SCAN": -36.7, "PBEsol": -38.2, "LDA": -23.5, "HSE06": -50.4, "methods_agree_on_the_sign": "yes"}, "antipolar orthorhombic (Pbca)": {"r²SCAN+rVV10": -8.3, "r²SCAN": -4.7, "PBEsol": -6.6, "LDA": -8.3, "HSE06": -1.6, "methods_agree_on_the_sign": "too close to tell"}, "tetragonal (P4₂/nmc)": {"r²SCAN+rVV10": -9.7, "r²SCAN": -3.5, "PBEsol": -9.0, "LDA": -28.5, "HSE06": -3.1, "methods_agree_on_the_sign": "yes"}}, "lowest_of_these": {"r²SCAN+rVV10": "monoclinic", "r²SCAN": "monoclinic", "PBEsol": "monoclinic", "LDA": "tetragonal", "HSE06": "monoclinic"}, "changes": {"from": "ZrO2 with Y on 6.25% of the cation sites and compensating vacancies on 1.56% of the O sites, stress-free", "the monoclinic (P2₁/c) phase's energy over the polar phase's, in meV per formula unit": {"r²SCAN+rVV10": 5.6, "r²SCAN": 5.6, "PBEsol": 5.6, "LDA": 5.7, "HSE06": 6.5, "methods_agree_on_the_sign": "yes"}, "the antipolar orthorhombic (Pbca) phase's energy over the polar phase's, in meV per formula unit": {"r²SCAN+rVV10": 0.4, "r²SCAN": 0.5, "PBEsol": -0.1, "LDA": 0.0, "HSE06": 1.1, "methods_agree_on_the_sign": "too close to tell"}, "the tetragonal (P4₂/nmc) phase's energy over the polar phase's, in meV per formula unit": {"r²SCAN+rVV10": -6.9, "r²SCAN": -7.4, "PBEsol": -6.6, "LDA": -5.6, "HSE06": -7.5, "methods_agree_on_the_sign": "yes"}, "the polar phase's gap, in eV": {"r²SCAN+rVV10": -2.25, "r²SCAN": -2.29, "PBEsol": -2.1, "LDA": -2.13, "HSE06": -2.73, "methods_agree_on_the_sign": "yes"}, "the polar phase's last filled and first empty levels, in eV": {"HSE06": [2.7, -0.04]}}, "phases": {"polar orthorhombic (Pca2₁)": {"search": "The last vacancy had 63 distinct sites, and r²SCAN+rVV10 refined 6.", "r²SCAN+rVV10": {"a_b_c_A": [5.276, 5.074, 5.105], "volume_per_cation_site_A3": 34.16, "by_element": {"Y": {"coordination": 6.4, "bond_A": 2.258, "bader_charge_e": 2.24}, "Zr": {"coordination": 6.5, "bond_A": 2.143, "bader_charge_e": 2.65}, "O": {"coordination": 3.4, "bond_A": 2.147, "bader_charge_e": -1.35}}, "mean_anion_shifts_from_fluorite_A": {"tetragonal_along_a": 0.348, "polar_along_c": 0.27, "antipolar_along_c": 0.266}, "rms_shift_from_the_pure_phase_A": 0.1}, "r²SCAN": {"a_b_c_A": [5.29, 5.085, 5.12]}, "PBEsol": {"a_b_c_A": [5.26, 5.063, 5.093]}, "LDA": {"a_b_c_A": [5.215, 5.028, 5.053]}, "gap_eV": {"r²SCAN+rVV10": 1.48, "r²SCAN": 1.52, "PBEsol": 1.24, "LDA": 1.18, "HSE06": 2.1}, "lowest_sites_found": [{"what": "anion vacancy", "bonded_sites": ["Y", "Zr", "Zr"], "nearest_dopant_A": 2.0, "nearest_vacancy_A": 4.2}, {"what": "anion vacancy", "bonded_sites": ["Zr", "Zr", "Zr", "Zr"], "nearest_dopant_A": 5.6, "nearest_vacancy_A": 4.2}]}, "monoclinic (P2₁/c)": {"search": "The last vacancy had 63 distinct sites, and r²SCAN+rVV10 refined 6.", "r²SCAN+rVV10": {"a_b_c_A": [5.32, 5.165, 5.226], "angles_deg": [90.0, 90.0, 99.1], "volume_per_cation_site_A3": 35.45, "by_element": {"Y": {"coordination": 6.8, "bond_A": 2.27, "bader_charge_e": 2.24}, "Zr": {"coordination": 6.5, "bond_A": 2.137, "bader_charge_e": 2.64}, "O": {"coordination": 3.4, "bond_A": 2.144, "bader_charge_e": -1.35}}}, "r²SCAN": {"a_b_c_A": [5.353, 5.187, 5.222], "angles_deg": [90.0, 90.0, 99.3]}, "PBEsol": {"a_b_c_A": [5.317, 5.16, 5.209], "angles_deg": [90.0, 90.0, 99.5]}, "LDA": {"a_b_c_A": [5.264, 5.119, 5.178], "angles_deg": [90.0, 90.0, 99.4]}, "gap_eV": {"r²SCAN+rVV10": 1.72, "r²SCAN": 1.75, "PBEsol": 1.46, "LDA": 1.39, "HSE06": 2.29}, "last_filled_and_first_empty_levels'_shifts_from_the_polar_phase_eV": {"HSE06": [-0.14, 0.05]}, "lowest_sites_found": [{"what": "anion vacancy", "bonded_sites": ["Zr", "Zr", "Zr"], "nearest_dopant_A": 3.6, "nearest_vacancy_A": 4.3}, {"what": "anion vacancy", "bonded_sites": ["Zr", "Zr", "Zr", "Zr"], "nearest_dopant_A": 4.6, "nearest_vacancy_A": 4.3}]}, "antipolar orthorhombic (Pbca)": {"search": "The last vacancy had 63 distinct sites, and r²SCAN+rVV10 refined 6.", "r²SCAN+rVV10": {"a_b_c_A": [5.267, 5.047, 5.103], "volume_per_cation_site_A3": 33.91, "by_element": {"Y": {"coordination": 6.4, "bond_A": 2.257, "bader_charge_e": 2.23}, "Zr": {"coordination": 6.6, "bond_A": 2.146, "bader_charge_e": 2.65}, "O": {"coordination": 3.4, "bond_A": 2.149, "bader_charge_e": -1.35}}}, "r²SCAN": {"a_b_c_A": [5.276, 5.061, 5.118]}, "PBEsol": {"a_b_c_A": [5.254, 5.036, 5.09]}, "LDA": {"a_b_c_A": [5.216, 5.001, 5.049]}, "gap_eV": {"r²SCAN+rVV10": 1.5, "r²SCAN": 1.55, "PBEsol": 1.25, "LDA": 1.18, "HSE06": 2.07}, "last_filled_and_first_empty_levels'_shifts_from_the_polar_phase_eV": {"HSE06": [-0.07, -0.09]}, "lowest_sites_found": [{"what": "anion vacancy", "bonded_sites": ["Y", "Zr", "Zr"], "nearest_dopant_A": 2.0, "nearest_vacancy_A": 4.3}, {"what": "anion vacancy", "bonded_sites": ["Zr", "Zr", "Zr", "Zr"], "nearest_dopant_A": 5.7, "nearest_vacancy_A": 4.3}]}, "tetragonal (P4₂/nmc)": {"search": "The last vacancy had 63 distinct sites, and r²SCAN+rVV10 refined 6.", "r²SCAN+rVV10": {"a_b_c_A": [5.177, 5.093, 5.103], "volume_per_cation_site_A3": 33.64, "by_element": {"Y": {"coordination": 7.8, "bond_A": 2.317, "bader_charge_e": 2.26}, "Zr": {"coordination": 6.7, "bond_A": 2.157, "bader_charge_e": 2.65}, "O": {"coordination": 3.4, "bond_A": 2.165, "bader_charge_e": -1.36}}, "rms_shift_from_the_pure_phase_A": 0.14, "share_of_Hf_and_Zr_with_eight_bonds_of_those_that_vacancies_allow": 1}, "r²SCAN": {"a_b_c_A": [5.2, 5.105, 5.114]}, "PBEsol": {"a_b_c_A": [5.155, 5.08, 5.09]}, "LDA": {"a_b_c_A": [5.094, 5.042, 5.052]}, "gap_eV": {"r²SCAN+rVV10": 1.38, "r²SCAN": 1.41, "PBEsol": 1.07, "LDA": 0.98, "HSE06": 2.01}, "last_filled_and_first_empty_levels'_shifts_from_the_polar_phase_eV": {"HSE06": [0.54, 0.45]}, "lowest_sites_found": [{"what": "anion vacancy", "bonded_sites": ["Zr", "Zr", "Zr", "Zr"], "nearest_dopant_A": 4.2, "nearest_vacancy_A": 3.6}, {"what": "anion vacancy", "bonded_sites": ["Zr", "Zr", "Zr", "Zr"], "nearest_dopant_A": 4.0, "nearest_vacancy_A": 3.6}]}, "non-polar orthorhombic (Pbcn)": {"not_found": "The Pbcn phase wasn't found with fewer vacancies, so there was no cell to put these in."}}, "r²SCAN+rVV10_structure_of_the_polar_phase": {"cell_A": [[10.552, 0.0, 0.0], [0.0, 10.147, 0.0], [0.0, 0.0, 10.211]], "fractional_positions": {"Y": "0.0126 0.0050 0.0029; 0.2349 0.5126 0.2578", "Zr": "0.0146 0.0091 0.4987; 0.9826 0.2449 0.2496; 0.9827 0.2417 0.7505; 0.0158 0.5082 0.0000; 0.0140 0.5095 0.5026; 0.9848 0.7412 0.2487; 0.9838 0.7401 0.7499; 0.2359 0.0120 0.2527; 0.2328 0.0055 0.7459; 0.2607 0.2318 0.9842; 0.2634 0.2409 0.5027; 0.2343 0.5087 0.7501; 0.2648 0.7417 0.9985; 0.2652 0.7447 0.5022; 0.5149 0.0082 0.0038; 0.5142 0.0062 0.5009; 0.5053 0.2363 0.2656; 0.4857 0.2418 0.7507; 0.5143 0.5090 0.9965; 0.5115 0.5119 0.4962; 0.4844 0.7434 0.2480; 0.4850 0.7423 0.7502; 0.7395 0.0062 0.2497; 0.7340 0.0078 0.7503; 0.7652 0.2430 0.0002; 0.7666 0.2433 0.5023; 0.7317 0.5102 0.2462; 0.7330 0.5093 0.7478; 0.7668 0.7396 0.9955; 0.7651 0.7439 0.4992", "O": "0.1436 0.1504 0.1279; 0.1151 0.1471 0.3754; 0.1319 0.1436 0.6235; 0.1214 0.1477 0.8682; 0.0713 0.4033 0.1746; 0.1752 0.4065 0.4433; 0.0637 0.4119 0.6865; 0.1878 0.4105 0.9365; 0.1283 0.6533 0.1227; 0.1138 0.6475 0.3793; 0.1351 0.6436 0.6264; 0.1155 0.6394 0.8737; 0.0714 0.9122 0.1978; 0.1884 0.9169 0.4363; 0.0661 0.9079 0.6763; 0.1877 0.9037 0.9201; 0.3875 0.1372 0.1275; 0.3748 0.1103 0.3763; 0.3846 0.1086 0.6258; 0.3671 0.0998 0.8740; 0.4141 0.3549 0.4055; 0.3163 0.3392 0.6800; 0.4279 0.3419 0.9274; 0.3860 0.6086 0.1235; 0.3703 0.6176 0.3806; 0.3836 0.6047 0.6265; 0.3655 0.6080 0.8742; 0.3219 0.8508 0.1730; 0.4333 0.8441 0.4263; 0.3199 0.8407 0.6779; 0.4377 0.8403 0.9304; 0.6398 0.1444 0.1344; 0.6345 0.1431 0.6219; 0.6121 0.1437 0.8787; 0.5576 0.4081 0.1709; 0.6652 0.3910 0.4115; 0.5658 0.4056 0.6695; 0.6792 0.4069 0.9228; 0.6335 0.6440 0.1240; 0.6160 0.6425 0.3745; 0.6324 0.6423 0.6221; 0.6170 0.6438 0.8727; 0.5678 0.9122 0.1810; 0.6830 0.9141 0.4297; 0.5673 0.9090 0.6814; 0.6830 0.9119 0.9323; 0.8818 0.1142 0.1311; 0.8601 0.1100 0.3780; 0.8846 0.1062 0.6255; 0.8595 0.1123 0.8722; 0.8162 0.3475 0.1754; 0.9272 0.3459 0.4267; 0.8167 0.3435 0.6760; 0.9339 0.3390 0.9305; 0.8825 0.6052 0.1238; 0.8621 0.6064 0.3743; 0.8819 0.6083 0.6241; 0.8647 0.5986 0.8730; 0.8206 0.8419 0.1733; 0.9310 0.8423 0.4290; 0.8152 0.8412 0.6779; 0.9287 0.8292 0.9223"}}, "run_times": ["one phase's search with PET-MAD, and its r²SCAN+rVV10 relaxations in our DFT code, 5 runs (95 atoms): 616 to 1,074 s each on 4 vCPUs (AMD EPYC).", "one phase's search with PET-MAD, and its r²SCAN+rVV10 relaxations in our DFT code, 5 runs (95 atoms): 674 to 1,140 s each on 8 vCPUs (AMD EPYC).", "r²SCAN+rVV10 single points in our DFT code with a vacancy on each distinct site, and relaxations with steps from PET-MAD, 4 runs (94 atoms): 1,576 to 2,017 s each on 8 vCPUs (AMD EPYC).", "tighter r²SCAN+rVV10 relaxations of the phases in our DFT code, 4 runs (94 atoms): 109 to 141 s each on 8 vCPUs (Intel Xeon).", "r²SCAN+rVV10 single points in our DFT code, with a search for lower electronic states and Bader charges (94 atoms): 1,243 s on 16 vCPUs (AMD EPYC).", "the phases, bands and saddle relaxed again in r²SCAN, in our DFT code, with steps from PET-MAD (94 atoms): 2,445 s on 8 vCPUs (AMD EPYC).", "tighter r²SCAN relaxations of the phases in our DFT code (94 atoms): 174 s on 8 vCPUs (AMD EPYC).", "r²SCAN single points in our DFT code, with a search for lower electronic states (94 atoms): 333 s on 16 vCPUs (AMD EPYC).", "the phases, bands and saddle relaxed again in PBEsol, in our DFT code, with steps from PET-MAD (94 atoms): 1,262 s on 8 vCPUs (AMD EPYC).", "tighter PBEsol relaxations of the phases in our DFT code (94 atoms): 185 s on 8 vCPUs (AMD EPYC).", "PBEsol single points in our DFT code, with a search for lower electronic states (94 atoms): 88 s on 16 vCPUs (AMD EPYC).", "the phases, bands and saddle relaxed again in LDA, in our DFT code, with steps from PET-MAD (94 atoms): 1,552 s on 8 vCPUs (AMD EPYC).", "tighter LDA relaxations of the phases in our DFT code (94 atoms): 131 s on 8 vCPUs (AMD EPYC).", "LDA single points in our DFT code, with a search for lower electronic states (94 atoms): 86 s on 16 vCPUs (AMD EPYC).", "HSE06 single points in our DFT code, with a search for lower electronic states (94 atoms): 224 s on one H200."]}